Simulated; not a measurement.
{"formula": "Li2O", "space_group": "Fm-3m", "property": "an insulator's quasiparticle gap, as photoemission measures it", "method": {"name": "a repeat of G₀W₀, starting from the crystal as relaxed in r²SCAN", "program": "VASP 6.6.1", "settings": {"start": "r²SCAN"}, "as_run": ["G₀W₀ was repeated only on a coarser k-mesh and with the smaller bases, with no estimate of the repeat's own error. The corrections for finer meshes and for the largest basis are our DFT code's in both results, and are unchecked."], "by_quantity": ["band gap, least direct gap: G₀W₀ from r²SCAN"], "the_first_calculation_in_general": "One step of many-body perturbation theory corrects a starting functional's band edges for screened exchange and correlation. Excitons, phonons and spin–orbit coupling, which usually lower absorption edges, are left out. Started from r²SCAN it averaged 0.1 eV above 24 simple solids' measured gaps, and started from HSE06 0.3, scattering by 0.2. From r²SCAN, shallow filled d levels left gaps too narrow, by 1.4 eV in CuCl and 0.5 in ZnO, probably partly because our basis is incomplete. Our DFT code calculates the quasiparticle levels. Our own scripts extrapolate them in plane waves and k-points, interpolate the corrections onto the crystal's denser bands, and for heavy atoms may estimate spin–orbit coupling from its effect in r²SCAN."}, "notes": ["VASP repeated G₀W₀ from r²SCAN on the ground state's structure, with its own PAW files, on 128 k-points. VASP also repeated the runs that extrapolate the basis, up to a cutoff of 400 eV in the screening, on a coarse mesh. The corrections for finer meshes and higher cutoffs are our DFT code's."], "caution": "Some of these results are doubtful; see the notes after them.", "values": {"band_gap_by_G₀W₀_from_r²SCAN_in_eV": 8.21, "least_direct_gap_by_G₀W₀_from_r²SCAN_in_eV": 8.73, "excess_of_the_least_direct_gap_over_the_band_gap_by_G₀W₀_from_r²SCAN_in_eV": 0.52}, "structure": {"cell": {"a": 4.573}, "sites": [["Li", "8c", 0.25, 0.25, 0.25], ["O", "4a", 0, 0, 0]], "relaxed_in": "r²SCAN", "starting_structure": "a measured one from the Crystallography Open Database"}, "notes_on_the_results": {"notes": ["Band gap by G₀W₀: 8.21 eV with VASP's runs in place of those of our DFT code, against 8.20 from our DFT code alone. The least direct gap is 8.73 eV, against 8.72.", "G₀W₀ was repeated only on a coarser k-mesh and with the smaller bases, with no estimate of the repeat's own error. The corrections for finer meshes and for the largest basis are our DFT code's in both results, and are unchecked."]}, "run_times": {"this_calculation": ["VASP, G₀W₀@r²SCAN quasiparticle energies with their ground state, 4 runs (3 atoms): from 19 s (16 k-points, 64 bands, 100 eV screening cutoff) to 45 s (128 k-points, 64 bands, 100 eV screening cutoff) on 16 vCPUs (AMD EPYC), summing to 2.0 min."]}}